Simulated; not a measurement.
{"step": "CH3C(C)NC* → CH3CC* + CN*", "face": "Ni(111)", "about": "Part of a network of reactions for the thermal atomic layer deposition of Ni on itself. The slab was cut from the crystal at rev-vdW-DF2's lattice (a = 3.497 Å), and is 6.1 Å thick, with its lowest 50% of atoms held. It's a magnet in rev-vdW-DF2, with up to 0.7 μB on an atom, and the learned potentials that proposed its structures take no spin. In rev-vdW-DF2's tests of this slab with Cl, CO and an adatom, a finer k-mesh than the energies' moved an energy of adsorption by up to 0.01 eV (0.8%), a wider cell (where the site was the same) by 0.007 eV (0.4%), and more held layers by 0.01 eV (0.6%), where the percentages are of those energies' mean size. r²SCAN+rVV10 makes the clean slab a stronger magnet than rev-vdW-DF2 does (0.81 μB an atom against 0.65), and can stand apart on it: counted from CH₄ and H₂, it puts a C atom 0.48 eV higher, against at most 0.13 on the pure metals without spin.", "method": "Plane-wave PAW DFT in our DFT code. rev-vdW-DF2 made the structures and vibrations, from starts that learned potentials proposed, and r²SCAN+rVV10, optB88-vdW and RPBE are single points on those structures. optB88-vdW is close kin to rev-vdW-DF2, so their agreement shows little, and RPBE has no dispersion, so it binds large fragments too weakly. A star marks what is adsorbed. Each fragment is alone in its cell on a clean face, where a film that grows is crowded and rough. Energies are electronic, with no zero-point energy unless they say so. The slab is Ni64, with its lowest 32 atoms held, in a cell of 0.85 nm² by 22.5 Å, with a dipole correction. Its k-mesh is 2×2 shifted for structures and 3×3 shifted for energies, which are extrapolated from a Gaussian smearing of 0.2 eV. Each energy had a search for lower electronic states. rev-vdW-DF2's also tested for a magnet, and the other methods have spin only where it found one. Wavenumbers are with the slab held still, so by the reduced mass the stretch of a bond to one of its atoms is too low, by up to about half where that atom is much the lighter. Reactants and products are each at their lowest found, and apart, from runs that aren't among those timed here. Atoms count as bonded within 1.22 times the sum of their covalent radii plus 0.1 Å, and hollows of different stacking aren't told apart.", "search": "The learned potential PET-MAD began 18 scans and 40 guesses with the bonds half made, and refined the lowest, which it also tried at 24 other places. Another learned potential climbed from 32 copies of the lowest tops. DFT tried 3 of the lowest paths, and a lower one may exist. Moves between sites and conformers are taken to be faster than the step. One calculator jumped between all these structures, which is the likely cause of any warning on its trajectory's energy.", "known_errors": ["Against 15 barriers of small molecules on Ru, Rh, Ir and NiAl, derived from measurements (three are those of functionals that match molecular beams, one of them RPBE), the mean absolute error was 0.41 eV (46% of the mean size) in rev-vdW-DF2, 0.50 (55%) in r²SCAN+rVV10, 0.35 (39%) in optB88-vdW and 0.16 (18%) in RPBE. On average rev-vdW-DF2 put the 7 from the gas 0.56 eV (77%) too low, the 5 splittings on the surface 0.29 eV (31%) too low and the 3 recombinations 0.28 eV (22%) too high. In rev-vdW-DF2, 29 differences between them of over 0.2 eV (0.87 on average) were 58% off, and 86% had the right sign. So rev-vdW-DF2 missed our pass mark (0.2 eV and 25%, with differences under 50% off and 85% right in sign). RPBE met it. Trends between faces are barely tested. No measured case had a halogen, a precursor or a large ligand, or was on Mo or a silicide.", "A random 162 steps were searched again on PET-MAD alone, about three times as hard and from another seed. In rev-vdW-DF2 its top was over 0.1 eV lower (about 14% of a typical barrier) in 24, and that much higher in 11. Only 10 of the lower ones were converged saddles that lead to the products, and those were at most 0.5 eV lower.", "As a test of the program alone, VASP made r²SCAN+rVV10 single points on the same structures for 1099 steps of smaller fragments without spin. Its barriers differed from our DFT code's by a mean 0.004 eV (0.6% of their mean size), and by at most 0.03."], "outcome": "The top is a saddle that was converged on DFT's forces, with a negative curvature along its mode. DFT relaxations from its two sides gave the structures before and after it. Those could stop at 0.05 eV/Å, so either may be a shelf and no true minimum.", "top_above_the_reactants_eV": {"rev-vdW-DF2": 1.08, "r²SCAN+rVV10": 0.89, "optB88-vdW": 1.04, "RPBE": 1.26, "range": "0.37 eV, 35% of their mean size (0.19 eV without RPBE)"}, "reaction_energy_eV": {"rev-vdW-DF2": 0.08, "r²SCAN+rVV10": -0.3, "optB88-vdW": 0.11, "RPBE": 0.34, "range": "0.64 eV, 308% of their mean size (0.41 eV without RPBE)", "signs": "differ"}, "rates": {"about": "By transition-state theory, at kT/h over the highest in free energy of the top and the two sides, with no tunnelling, diffusion or count of equivalent paths. Where two fragments meet, a constant is per site, and is to be multiplied by both coverages. The adsorbate's atoms vibrate harmonically on a rigid slab, with imaginary modes and those under 50 cm⁻¹ raised to that, which understates the entropy of what is loosely bound.", "°C": [200, 300, 400], "forward": {"rev-vdW-DF2_zero_point_change_to_the_top_eV": -0.07, "rev-vdW-DF2_prefactor_over_the_top_at_300_°C_per_s": "9.1e+12", "log10_rate_constant_per_s": {"rev-vdW-DF2": [2.1, 4.1, 5.5], "r²SCAN+rVV10": [4.2, 5.8, 6.9], "optB88-vdW": [2.6, 4.5, 5.8], "RPBE": [0.3, 2.6, 4.2], "range": [3.9, 3.2, 2.7], "range_without_RPBE": [2.1, 1.7, 1.4]}}, "backward": {"rev-vdW-DF2_zero_point_change_to_the_top_eV": 0.0, "rev-vdW-DF2_prefactor_over_the_top_at_300_°C_per_s": "3.5e+12", "log10_rate_constant_per_s": {"rev-vdW-DF2": [1.9, 3.8, 5.1], "r²SCAN+rVV10": [-0.1, 2.1, 3.7], "optB88-vdW": [2.7, 4.4, 5.6], "RPBE": [2.9, 4.6, 5.8], "range": [3.0, 2.5, 2.1], "range_without_RPBE": [2.8, 2.3, 1.9]}}}, "in_rev-vdW-DF2": {"apart": {"CH3C(C)NC*": "C to 3 Ni (×2)", "CH3CC*": "C to 3 Ni (×2)", "CN*": "C to 3 Ni; N to 3 Ni"}, "along_the_path": {"before": {"eV_against_the_top_on_the_structures_mesh": -0.56, "parting_N2–C3_Å": 1.45, "bonded": "C to 3 Ni (×2); N to 1 Ni; C to 1 Ni"}, "top": {"eV_against_the_top_on_the_structures_mesh": 0.0, "parting_N2–C3_Å": 2.01, "bonded": "C to 3 Ni (×2); N to 1 Ni; C to 1 Ni"}, "after": {"eV_against_the_top_on_the_structures_mesh": -0.89, "parting_N2–C3_Å": 4.13, "bonded": "C to 3 Ni (×3)"}}, "at_the_top": {"bonds_to_the_slab_Å": {"C1–Ni(s)": [1.91, 1.93, 2.0], "N2–Ni(s)": [2.21], "C3–Ni(s)": [2.0], "C4–Ni(s)": [1.85, 1.91, 1.94]}, "own_bonds_Å": {"C1–N2": 1.24, "C3–C4": 1.35, "C3–C5": 1.48, "C5–H6": 1.1, "C5–H7": 1.1, "C5–H8": 1.1}, "bader_charge_e": -0.95, "bader_charges_e": {"C1": 0.37, "N2": -1.04, "C3": -0.09, "C4": -0.4, "C5": 0.08, "H6": 0.05, "H7": 0.04, "H8": 0.04}, "work_function_eV": {"clean": 5.33, "with_it": 4.98}, "d_band_centre_of_the_bonded_atoms_when_clean_eV": -1.46, "moment_of_the_cell_μB": {"clean": 41.45, "with_it": 39.67}, "largest_move_of_a_slab_atom_Å": 0.16, "wavenumbers_cm-1": "417i 114 128 190 211 264 278 315 345 372 433 459 535 902 962 1018 1341 1400 1417 1459 1597 2937 3000 3022", "structure_Å": "C1 0.00 0.00 1.33; N2 -0.68 -0.70 2.10; C3 -0.34 -2.67 1.98; C4 -1.29 -3.29 1.25; C5 0.48 -2.87 3.19; H6 -0.11 -2.63 4.09; H7 0.78 -3.93 3.24; H8 1.38 -2.25 3.18; Ni(s) -1.36 -0.59 0.00; Ni(s) 1.28 -0.56 0.03; Ni(s) -0.02 1.52 0.16; Ni(s) 0.10 -2.70 0.03; Ni(s) -2.57 -2.73 0.04; Ni(s) -1.27 -4.84 0.14"}}, "run_times": ["a search for a fragment's poses with the learned potential PET-MAD (72 atoms): 802 s on 16 vCPUs (Intel Xeon).", "a search for a step's saddles with the learned potential PET-MAD (72 atoms): 596 s on 16 vCPUs (Intel Xeon).", "rev-vdW-DF2 search for a saddle and its ends in our DFT code, with the learned potential PET-MAD choosing the steps (72 atoms): 1,881 s on 16 vCPUs (Intel Xeon).", "rev-vdW-DF2 relaxation of a slab in our DFT code (64 atoms): 78 s on 16 vCPUs (AMD EPYC).", "rev-vdW-DF2 single point on a slab in our DFT code, with a search for lower electronic states, 3 runs (64 to 72 atoms): 145 to 250 s each on 16 vCPUs (AMD EPYC, Intel Xeon).", "r²SCAN+rVV10 single point on a slab in our DFT code, with a search for lower electronic states, 2 runs (64 to 72 atoms): 444 to 550 s each on 16 vCPUs (AMD EPYC, Intel Xeon).", "optB88-vdW single point on a slab in our DFT code, with a search for lower electronic states, 2 runs (64 to 72 atoms): 158 to 229 s each on 16 vCPUs (AMD EPYC, Intel Xeon).", "RPBE single point on a slab in our DFT code, with a search for lower electronic states, 2 runs (64 to 72 atoms): 162 to 316 s each on 16 vCPUs (AMD EPYC, Intel Xeon).", "searches for saddles and their ends with a learned potential, and not DFT (72 atoms): 18 s on one shared H100.", "rev-vdW-DF2 force constants of an adsorbate by finite differences in our DFT code, 2 runs (72 atoms): 661 to 833 s each on 16 vCPUs (Intel Xeon)."]}